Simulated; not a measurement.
{"formula": "Li2Ba2SbAs", "space_group": "P-6m2", "property": "doping limits", "method": {"name": "r²SCAN+rVV10 supercells of the charged native defects, at one k-point, corrected for their size, and set against HSE06's band edges", "program": "VASP 6.6.1, with our DFT code for the band edges and the permittivity, and pydefect 0.10.1 for the correction", "known_error": "Where two crystals' limits differed by 0.75 eV or more, the one with the lower value had reached the higher measured carrier density in 26 of 26 p-type pairs, mostly against three oxides, and 36 of 47 n-type ones, and in wide gaps the limits can be too hopeful by 0.7 eV or more."}, "notes": ["The limits are from vacancies of Li, Ba, Sb and As; interstitial Li, Ba, Sb and As; the antisites As on Li, As on Ba, Sb on Li, Sb on Ba, Li on As, Li on Sb, Ba on As, Ba on Sb, Ba on Li and Li on Ba. Net charges are in brackets, with any spin. With its electrons paired, each is taken at its usual charges, or, if it has none, at growing charges of both signs, up to one that is too great for it, and beyond 4 only as far as its ions' full charges lead. Unpaired electrons are tried where one of those states has a level for them. A listed state needn't be the defect's stable one anywhere in the gap, and at a high charge may include carriers that the host traps beside it. The supercell has 48 atoms, and its images lie 9.5 Å apart. There, at one mean-value k-point, away from Γ, VASP relaxed 213 defect structures with PBEsol, and then, with r²SCAN+rVV10, each defect's best at each charge that it held. A relaxation stops, often at its first step in the second functional, once it is predicted to gain under 4 meV more in the first or 8 meV in the second, and that gain is counted. One that runs out of steps may have up to 50 meV left. The size correction (after Kumagai and Oba) uses a static permittivity of 17 to 29 by axis.", "A limit is the Fermi level at which the first of these native defects costs nothing, and says nothing of whether a dopant dissolves or is shallow.", "The remaining notes are on the crystal's structure and ground state.", "Without spin–orbit coupling, a narrow gap in r²SCAN+rVV10 of a compound of Sb, Te, Hg or Tl can be too wide as well as too narrow.", "With spin–orbit coupling a gap in r²SCAN+rVV10 is usually too narrow, so it needn't be nearer the real one than the gap without."], "caution": "Some of these results are doubtful; see the notes after them.", "values": {"host_band_gap_eV": 1.34, "p_type_limit_above_valence_band_eV": null, "n_type_limit_below_conduction_band_eV": -0.23, "growth_for_these_limits": "the best for each doping", "are_only_lower_bounds": true}, "structure": {"cell": {"a": 4.76, "c": 8.955}, "sites": [["Li", "1a", 0, 0, 0], ["Li", "1d", "1/3", "2/3", 0.5], ["Ba", "2i", "2/3", "1/3", 0.2402], ["Sb", "1b", 0, 0, 0.5], ["As", "1c", "1/3", "2/3", 0]], "relaxed_in": "r²SCAN+rVV10", "starting_structure": "a calculated one from the Open Quantum Materials Database"}, "ground_state": {"method": "r²SCAN+rVV10", "program": "our DFT code", "energy_above_hull_meV_per_atom": 14, "magnetic_order": "none"}, "notes_on_the_results": {"notes": ["Aligned by the mean electrostatic potential, HSE06's valence-band top lies 0.20 eV below r²SCAN+rVV10's, and its conduction-band bottom 0.12 eV above r²SCAN+rVV10's, whose gap is 1.03 eV with the supercell's settings. These values leave out spin–orbit coupling, which narrows the ground state's gap by 0.16 eV. The chemical potentials are bounded by the crystal's competing phases, calculated in our DFT code with r²SCAN+rVV10 at 0 K. Any lower form of its own formula is ignored. These energies put the crystal 14 meV per atom above its competing phases of other formulas, which is within the functional's error, so it is taken as level with them, which narrows the chemical potentials' range or fixes them.", "p-type limit: not settled, since the whole cell rearranged around one form of Ba on As (5+) and Ba on Sb (5+), which might pin first. The structures that did settle put it at −0.63 eV or more, counted from the valence-band top into the gap. Only with the Fermi level at that value would the Sb vacancy (3+) and As on Li (2+) cost nothing. This is with chemical potentials, counted from the elements at 0 K, of −0.74 eV for Li, −1.69 eV for Ba, −1.02 eV for Sb and −1.14 eV for As, in equilibrium with solid LiBaAs (structure by analogy), solid LiBaSb from the Materials Project and solid Li₄BaAs₂ from OQMD. The limit depends on how stable solid LiBaAs and solid Li₄BaAs₂ really are, for which only a predicted structure was used.", "In that growth, with the Fermi level at the valence-band top, the formation energies, in the order in which the donors would pin it, are 1.88 eV for the Sb vacancy (3+), 1.26 eV for As on Li (2+), 1.34 eV for Sb on Li (2+), 1.41 eV for the Sb vacancy (2+, spin 1/2), 0.76 eV for interstitial Li (+), 2.42 eV for interstitial Sb (3+), 2.56 eV for the As vacancy (3+), 1.73 eV for the As vacancy (2+, spin 1/2), 0.90 eV for As on Li (+, spin 1/2), 2.82 eV for interstitial As (3+), 2.13 eV for interstitial Sb (2+, spin 1/2), 1.10 eV for Sb on Li (+, spin 1/2), 5.61 eV for Ba on As (5+), 4.57 eV for Ba on Sb (4+, spin 1/2), 2.31 eV for interstitial As (2+, spin 1/2), 1.18 eV for Ba on Li (+), 4.80 eV for Ba on As (4+, spin 1/2), 3.69 eV for Li on As (3+, spin 1/2), 2.51 eV for interstitial Ba (2+), 2.53 eV for Li on Sb (2+), 2.94 eV for Li on As (2+), 4.62 eV for Ba on Sb (3+), 4.88 eV for Ba on As (3+, spin 1), 1.79 eV for the Sb vacancy (+), 2.12 eV for interstitial As (+), 2.13 eV for interstitial Sb (+), 2.18 eV for the As vacancy (+), 2.22 eV for Sb on Ba (+), 2.60 eV for As on Ba (+), 5.27 eV for Ba on As (2+, spin 3/2), 3.08 eV for Li on Sb (+, spin 1/2), 3.29 eV for interstitial Ba (+, spin 1/2), 3.30 eV for Li on As (+, spin 1/2) and 5.90 eV for Ba on As (+, spin 1). Where a defect costs more at a greater charge, by these energies it never takes that charge with the Fermi level in the gap. For a lower form of interstitial Sb (+), a lower form of Ba on As (3+, spin 1), a lower form of Ba on As (2+, spin 3/2), Ba on Sb (+), a lower form of Ba on Sb (3+) and Ba on Sb (2+) there is only a rough estimate from PBEsol, by which each would pin the Fermi level later. Around the Sb vacancy (3+), its 3 nearest Li (at first 2.75 Å away) move about 0.4 Å outwards.", "n-type limit: −0.23 eV, counted from the conduction-band bottom into the gap, and so inside the band. Only with the Fermi level there would the Li vacancy (−) cost nothing. By HSE06's edges that is too near the edge to tell whether n-type doping is hindered. This is with chemical potentials, counted from the elements at 0 K, of 0.00 eV for Li, 0.00 eV for Ba, −3.44 eV for Sb and −3.57 eV for As, in equilibrium with elemental Ba, elemental Li, solid LiBaAs (structure by analogy) and solid LiBaSb from the Materials Project.", "In that growth, with the Fermi level at the conduction-band bottom, the formation energies, in the order in which the acceptors would pin it, are 0.23 eV for the Li vacancy (−), 1.27 eV for Li on Sb (2−, spin 1), 0.81 eV for Li on Sb (−, spin 1/2), 1.75 eV for the Ba vacancy (2−), 1.78 eV for Li on As (2−), 4.98 eV for As on Ba (5−), 5.26 eV for Sb on Ba (5−), 3.20 eV for Ba on Sb (3−), 1.07 eV for Li on As (−, spin 3/2), 1.12 eV for Li on Ba (−), 1.18 eV for the As vacancy (−, spin 1), 3.56 eV for Ba on As (3−), 4.77 eV for As on Ba (4−, spin 1/2), 3.71 eV for interstitial As (3−), 5.04 eV for Sb on Ba (4−, spin 1/2), 2.57 eV for Ba on Sb (2−, spin 1/2), 4.06 eV for As on Ba (3−), 4.47 eV for Sb on Ba (3−), 3.07 eV for Ba on As (2−, spin 1/2), 4.65 eV for interstitial Sb (3−), 3.23 eV for As on Li (2−), 3.46 eV for interstitial As (2−, spin 1/2), 3.83 eV for Sb on Li (2−), 4.11 eV for interstitial Sb (2−, spin 1/2), 2.27 eV for Ba on Sb (−, spin 2), 4.80 eV for As on Ba (2−, spin 1/2), 5.12 eV for Sb on Ba (2−, spin 1/2), 2.59 eV for Ba on As (−, spin 1), 2.92 eV for the Ba vacancy (−, spin 1/2), 3.49 eV for interstitial As (−), 3.58 eV for As on Li (−, spin 1/2), 4.00 eV for Sb on Li (−, spin 1/2), 4.00 eV for interstitial Sb (−), 5.72 eV for Sb on Ba (−) and 5.76 eV for As on Ba (−). Where a defect costs more at a greater charge, by these energies it never takes that charge with the Fermi level in the gap. Around the Li vacancy (−), its 3 nearest As (at first 2.75 Å away) move about 0.1 Å outwards.", "As on Li (4+), As on Li (3+), As on Ba (3+), As on Ba (2+), Sb on Li (4+), Sb on Li (3+), Sb on Ba (3+), Sb on Ba (2+), Li on As (4+), Li on Sb (4+), Li on Sb (3+) and Ba on Li (2+) are left out, since each doesn't hold that charge here, and takes electrons from the valence band or from distant atoms. The As vacancy (3−), the As vacancy (2−), the Sb vacancy (3−), the Sb vacancy (−), the Sb vacancy (2−), As on Li (4−), As on Li (3−), Sb on Li (4−), Sb on Li (3−), Li on As (4−), Li on As (3−), Li on Sb (4−) and Li on Sb (3−) are left out, since each doesn't hold that charge here, and gives electrons to the conduction band or to distant atoms. Whether a defect holds a charge was tested only in PBEsol or r²SCAN, so a state that is left out might be held with the Fermi level between r²SCAN's band edge and HSE06's. The n-type limit lies beyond r²SCAN's own band edge, so such a state could pin the Fermi level sooner. A hole or an electron in a wide orbital that is made of a band's own states is taken to move with that band's edge from r²SCAN to HSE06. The formation energies above include that change, which is 0.39 eV for the As vacancy (3+), 0.20 eV for interstitial As (2+, spin 1/2), 0.20 eV for Li on As (3+, spin 1/2), 0.12 eV for the As vacancy (−, spin 1), 0.12 eV for Sb on Ba (4−, spin 1/2) and 0.23 eV for Li on As (2−).", "A separate study of As on Sb found a state at a charge of −1 that isn't counted here. In the same growth it would put the n-type limit at −0.03 eV, so the one that is given may be too hopeful."]}, "run_times": {"this_property": ["Our DFT code, r²SCAN single point, 2 runs (6 atoms): 8 s (75 k-points) and 16 s (320 k-points) on 4 vCPUs (Intel Xeon).", "Our DFT code, r²SCAN single point with band energies, 3 runs (6 atoms): from 9 s (75 k-points, bands at 18 k-points) to 17 s (75 k-points, bands at 56 k-points) on 4 vCPUs (Intel Xeon), summing to 39 s.", "Our DFT code, HSE06 single point with band energies (6 atoms, 108 k-points, bands at 1 k-point): 53 s on 16 vCPUs (Intel Xeon).", "Our DFT code, r²SCAN DFPT Γ-point phonons, permittivity and Born charges with their ground state (6 atoms, 196 k-points, further k-points of its own for the field's response): 49 s on 16 vCPUs (Intel Xeon).", "pydefect, finite-size charge corrections, 294 runs: 2 to 4 s each on 4 vCPUs, summing to 12 min.", "Its runs, timed or not, include those on the perfect crystal, and any on an element, but not those behind its hull of competing phases."]}}